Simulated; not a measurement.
{"what": "The passage of one Cs atom through monolayer 1H-TaS₂ with one Ta vacancy.", "series": ["Metals through monolayer 1H-TaS₂ with one Ta vacancy (the metal changes)", "Cs through openings in monolayer 1H-TaS₂ (the opening changes)", "Cs through sheets with one metal vacancy (the sheet changes)"], "method": "Plane-wave PAW DFT in our DFT code, with a smooth cutoff about 330 eV, Gaussian smearing of 0.1 eV, a dipole correction and a search for lower electronic states at each minimum and top. Structures, and every value that names no other method, are from rev-vdW-DF2 on a shifted 2×2 k-mesh, at its own lattice constant. The values of r²SCAN+rVV10, RPBE are single points at those structures, and not their own minima or saddles. RPBE has no dispersion. In our tests r²SCAN+rVV10 made cells of this sheet magnetic with no guest, which is probably false and makes that method's values noisy. Each value under energies includes the change that rev-vdW-DF2 gave on a shifted 4×4 k-mesh. The periodic cell is neutral, with one guest, and the sheet free-standing, with no substrate, metal film or field. Energies are static, with no zero-point or thermal terms, and with collinear spin and no spin–orbit coupling.", "search": "The learned potential PET-MAD-S 1.6 proposed the structures: it dropped the atom on up to ten spots of each face (or of one, where they're alike) and put it at 16 random places in the sheet, all within 2.5 Å of the defect's middle, and relaxed 15 ways through, of which 1 had its minima relaxed in DFT. The minima and tops given here were then relaxed in rev-vdW-DF2, with every atom free and the cell fixed, the tops by a climbing elastic band. The atom was also dropped into the widest channel in rev-vdW-DF2 itself. The path is the lowest over all those hops, which may be joined through copies by symmetry. Hops that looked far lower than the highest weren't climbed. No path was tried on which the atom stays behind in place of one of the sheet's, so a lower route may exist.", "lab_check": "The barriers are unchecked, as we found no measured one for a metal's passage through a known opening. Against related measurements, mostly on supported sheets or bulk crystals, r²SCAN+rVV10 missed two of our marks. Taking a top under the free atom's energy plus 0.3 eV as passable, it gave 4 of 5 reported outcomes (3 of them inferred with DFT's help), but not the only one that was blocked, Au at bilayer silica. For K on graphene it gave a binding 46% (0.46 eV) stronger, and a height just over 7% lower, than those on graphite, against marks of 25% and 7%. It met our marks on 6 bond lengths in graphene's holes (1.2% off on average; 4 are EXAFS fits of N-doped carbon powders) and on adatoms' sites and magnetism (5 of 6 right, but not Co's site).", "known_errors": "The search can miss a lower path or minimum. A second one, with other random starts and twice the effort, moved 5 of 58 random cases' barriers by over 0.1 eV: one down by 0.4 eV (53%), and four up by 8 to 14%. Another learned potential led DFT to a barrier over 0.1 eV lower in 2 of 27 (by 4 to 5%), and to such a deeper minimum in 1 of 28 (by 7% of its binding). Cells about twice as large moved 10 barriers by 0.05 eV on average (1.5% of their mean, but 45% of the smallest), and their binding energies by up to 7%, though the cases that depend most on the k-mesh weren't among them. In 4 cases VASP, on the same structures, differed by up to 0.02 eV in the barrier (at most 8%) and up to 0.13 eV in the binding energy (29% of that one).", "definitions": "A minimum counts if the guest has pulled none of the sheet's atoms from its place and lies within 3.3 Å of the defect's axis, or else only where no other was found. A landing is the lowest such one that an atom dropped from that side relaxed into, which can lie within the sheet, or at which the proposed paths stopped at over 2.1 Å from the middle on that side, if the way from there has the same top. A barrier is the path's top over that landing, so it leaves out the energy to get away again afterwards. The binding energy is the free atom's and the empty sheet's, less that of the deepest minimum that counts, which needn't lie on the path. A height is over the sheet's middle plane, as that lies about the atom. The solid metal is bcc Cs.", "empty_sheet": {"cell": "S32Ta15", "unstrained_lattice_constant_A": 3.325, "faces_are_alike": true, "widest_straight_channel_radius_to_the_nuclei_A": 1.86, "cell_moment_muB": {"rev-vdW-DF2": 0.0, "r²SCAN+rVV10": 0.96, "RPBE": 0.0}, "work_function_of_the_upper_face_eV": 5.86, "about": "This is the lowest form that was found from starts near the plain cut. One whose atoms have hopped to other sites could be lower.", "largest_move_as_the_opening_relaxed_A": 0.86}, "free_atom_moment_muB": {"rev-vdW-DF2": 1.0, "r²SCAN+rVV10": 1.0, "RPBE": 1.0}, "energies": {"barrier_from_above_eV": {"rev-vdW-DF2": 4.74, "r²SCAN+rVV10": 5.14, "RPBE": 5.34}, "binding_energy_eV": {"rev-vdW-DF2": 3.6, "r²SCAN+rVV10": 3.97, "RPBE": 3.29}, "top_over_the_free_atom_eV": {"rev-vdW-DF2": 1.14, "r²SCAN+rVV10": 1.16, "RPBE": 2.05}, "deepest_minimum_over_the_solid_metal_eV": {"rev-vdW-DF2": -2.88}, "top_over_the_solid_metal_eV": {"rev-vdW-DF2": 1.86}, "deepest_minimum_over_an_adatom_on_the_perfect_sheet_eV": {"rev-vdW-DF2": 0.01, "r²SCAN+rVV10": -0.26, "RPBE": -0.16}, "top_over_an_adatom_on_the_perfect_sheet_eV": {"rev-vdW-DF2": 4.75, "r²SCAN+rVV10": 4.88, "RPBE": 5.18}}, "agreement": {"barrier_from_above": "The 3 functionals span 0.60 eV (13% of rev-vdW-DF2's value), and agree on the sign.", "binding_energy": "The 3 functionals span 0.68 eV (19% of rev-vdW-DF2's value), and agree on the sign.", "top_over_the_free_atom": "The 3 functionals span 0.91 eV (80% of rev-vdW-DF2's value), and agree on the sign."}, "rates": {"about": "log₁₀ of the passages a second of an atom at the upper landing, by Arrhenius's law with an assumed, and not calculated, attempt frequency of 10¹³ per second. It leaves out getting away on the far side, and the atom's leaving by easier ways.", "at_100_C": {"rev-vdW-DF2": -51.0, "r²SCAN+rVV10": -56.4, "RPBE": -59.1, "spread_in_decades": 8.1}, "at_400_C": {"rev-vdW-DF2": -22.5, "r²SCAN+rVV10": -25.5, "RPBE": -27.0, "spread_in_decades": 4.5}}, "landing_from_above": {"height_A": 4.27, "nearest_neighbours_A": {"S": [3.31, 3.33, 3.34]}, "guest_hirshfeld_moment_muB": 0.0, "guest_bader_charge_e": 0.88, "sheet_bonds_opened": ["S–S from 2.12 to 3.34 Å"], "largest_move_of_a_sheet_atom_A": 1.1, "cell_moment_muB": {"rev-vdW-DF2": 0.0, "r²SCAN+rVV10": 0.17, "RPBE": 0.0}, "work_function_of_the_upper_face_eV": 4.27}, "top_of_the_path": {"height_A": -0.0, "nearest_neighbours_A": {"S": [2.97, 2.97, 2.97, 2.97, 2.98, 2.98], "Ta": [3.38, 3.38, 3.38, 3.38, 3.39, 3.4]}, "guest_hirshfeld_moment_muB": 0.0, "guest_bader_charge_e": 0.63, "sheet_bonds_opened": ["S–S from 2.12 to 3.53 Å", "S–S from 2.13 to 3.51 Å"], "largest_move_of_a_sheet_atom_A": 1.27, "cell_moment_muB": {"rev-vdW-DF2": 0.0, "r²SCAN+rVV10": 3.19, "RPBE": 1.65}, "work_function_of_the_upper_face_eV": 6.06, "energy_of_bending_the_sheet_alone_eV": 1.91}, "path": {"about": "From above to below, in rev-vdW-DF2, without the finer mesh. Energies count from the landing from above, and the images' include the smearing's entropy.", "steps": [{"minimum_eV": 0.0, "height_A": 4.27, "nearest_neighbours_A": {"S": [3.31, 3.33, 3.34]}}, {"hop": "climbed", "top_eV": 4.74, "images_height_A": [4.27, 4.28, 3.99, 1.9, -0.0, -2.07, -4.16, -4.31, -4.27], "images_eV": [0.0, 0.21, 0.3, 3.24, 4.71, 2.99, 0.2, 0.21, 0.0], "images_cell_moment_muB": [0, 0, 0, 0, 0, 0, 0, 0, 0]}, {"minimum_eV": 0.01, "height_A": -4.27, "nearest_neighbours_A": {"S": [3.32, 3.33, 3.33]}}], "crosses_this_far_from_the_axis_A": 0.0}, "structures": {"about": "Cartesian positions in Å, from rev-vdW-DF2, of the guest and of 24 of the sheet's atoms about its way.", "cell": [[13.302, 0.0, 0.0], [-6.651, 11.52, 0.0], [0.0, 0.0, 17.0]], "empty": ["S 1.64 -0.95 1.35", "S 1.39 -0.86 -0.76", "Ta -1.85 3.03 -0.14", "S -0.05 1.65 0.78", "S 0.00 1.89 -1.33", "S -1.63 4.79 1.53", "Ta 1.71 -3.12 0.14", "S 3.33 -3.81 -1.53", "Ta 3.54 0.04 0.10", "S 4.96 -0.98 -1.55", "Ta 1.81 3.04 -0.10", "S 3.31 1.97 1.58", "S 3.36 1.88 -1.58", "S 1.63 4.79 1.55", "S -4.95 -0.94 1.52", "S -3.30 -3.82 -1.52", "Ta -3.27 -0.07 -0.10", "S -1.78 -1.04 1.64", "S -1.80 -1.02 -1.65", "S -3.28 1.90 1.48", "S -3.36 1.91 -1.67", "Ta -1.69 -2.81 0.10", "S -0.03 -3.86 1.66", "S 0.01 -3.79 -1.48"], "landing_from_above": ["Cs -0.01 -2.06 4.20", "S 1.77 -1.00 1.58", "S 1.82 -1.03 -1.75", "Ta -1.80 2.99 0.16", "S 0.00 1.97 1.56", "S 0.00 1.39 -0.46", "S -1.68 4.90 1.66", "Ta 1.73 -2.73 -0.15", "S 3.37 -3.91 -1.59", "Ta 3.30 -0.09 -0.01", "S 5.00 -0.92 -1.61", "Ta 1.79 2.99 0.16", "S 3.37 1.89 1.62", "S 3.25 1.92 -1.51", "S 1.69 4.89 1.67", "S -5.01 -0.93 1.52", "S -3.36 -3.91 -1.60", "Ta -3.29 -0.09 -0.03", "S -1.77 -1.00 1.57", "S -1.83 -1.03 -1.77", "S -3.37 1.89 1.61", "S -3.25 1.92 -1.52", "Ta -1.73 -2.74 -0.15", "S 0.00 -3.78 1.37", "S 0.00 -3.81 -1.64"], "top_of_the_path": ["Cs 0.00 0.00 0.00", "S 2.08 -1.20 1.77", "S 2.08 -1.20 -1.77", "Ta -1.57 3.00 0.00", "S 0.00 2.40 1.76", "S 0.00 2.40 -1.76", "S -1.70 4.89 1.58", "Ta 1.82 -2.85 0.00", "S 3.38 -3.91 -1.57", "Ta 3.38 -0.15 0.00", "S 5.08 -0.97 -1.57", "Ta 1.58 3.00 0.00", "S 3.26 1.88 1.52", "S 3.26 1.88 -1.52", "S 1.70 4.89 1.58", "S -5.08 -0.97 1.58", "S -3.39 -3.92 -1.57", "Ta -3.38 -0.14 0.00", "S -2.08 -1.20 1.76", "S -2.08 -1.20 -1.76", "S -3.26 1.88 1.51", "S -3.26 1.88 -1.51", "Ta -1.81 -2.87 0.00", "S 0.00 -3.76 1.51", "S 0.00 -3.76 -1.52"]}, "run_times": ["relaxation with rev-vdW-DF2 in our DFT code (3 atoms): 9 s on 8 vCPUs (AMD EPYC).", "starting structures, relaxed by the learned potential PET-MAD-S 1.6 (47 atoms): 48 s on 4 vCPUs (AMD EPYC).", "rev-vdW-DF2 relaxations in our DFT code, with searches for lower electronic states, 29 runs (47 to 48 atoms): 83 to 1,001 s each on 16 vCPUs (AMD EPYC, Intel Xeon).", "a search for resting places and paths, by the learned potential PET-MAD-S 1.6 (48 atoms): 859 s on 8 vCPUs (Intel Xeon).", "rev-vdW-DF2 climbing elastic band in our DFT code, with a search for lower electronic states at its top (48 atoms): 799 s on 16 vCPUs (Intel Xeon).", "single points in our DFT code, with searches for lower electronic states, by rev-vdW-DF2, r²SCAN+rVV10, RPBE, 5 runs (1 to 48 atoms): 29 to 1,624 s each on 16 vCPUs (AMD EPYC, AMD EPYC 9755, Intel Xeon).", "single points in our DFT code, with searches for lower electronic states, by rev-vdW-DF2 (47 atoms): 186 s on 16 vCPUs (AMD EPYC).", "rev-vdW-DF2 relaxation of the solid metal in our DFT code (1 atoms): 21 s on 8 vCPUs (AMD EPYC)."]}